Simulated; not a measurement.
{"formula": "Cu2AuSi", "space_group": "Pmm2", "property": "orbital make-up of the electronic states", "method": {"name": "r²SCAN, with Löwdin's projections of the states", "program": "our DFT code", "known_error": "In our tests on 61 crystals, our DFT code and VASP agreed within 0.05 eV on a centre and 1 point on a share nine times in ten, but another choice of orbitals often changes a share by 10 to 60% of itself, and typically moves a centre by 0.1 eV, or by 0.3 for an early metal's d and 0.7 for a metal's p."}, "notes": ["Our DFT code projects the states on free atoms' orbitals, made orthogonal by Löwdin's method, and our own script averages over energy, so counts and shares are approximate.", "A shell's centre is the mean energy of the middle 80% of its filled states, over all its element's atoms, and its marks are the means around their 10% and 90% points. Its count includes its share of the bonds, so a formally empty shell has one too.", "Energies are from the Fermi level, and states are counted down to −12 eV, or −17 for Si 3p. A shell may have gaps between its marks, so its centre is a mean and needn't be a level. Weight in a distant band can pull a mark far out, and the centre too.", "Densities of states are of both spins, and are converged to about 5%, except beside narrow peaks and in dips. Those at the Fermi level are averaged over about 0.1 eV, so beside a steep edge they take in its tail.", "These states are calculated without spin–orbit coupling, which would split Au 5d."], "caution": "Some of these results are doubtful; see the notes after them.", "structure": {"cell": {"a": 2.864, "b": 4.109, "c": 4.621}, "sites": [["Cu", "1a", 0, 0, 0], ["Cu", "1b", 0, 0.5, 0.3001], ["Au", "1c", 0.5, 0, 0.5122], ["Si", "1d", 0.5, 0.5, 0.8626]], "relaxed_in": "r²SCAN", "starting_structure": "a calculated one from the Alexandria database"}, "values": {"filled_shells": {"Cu 3d": {"electrons_per_atom": 9.7, "centre_eV": -3.36, "lower_mark_eV": -5.1, "upper_mark_eV": -2.3}, "Au 5d": {"electrons_per_atom": 9.7, "centre_eV": -5.43, "lower_mark_eV": -7.0, "upper_mark_eV": -2.8}, "Si 3p": {"electrons_per_atom": 3.1, "centre_eV": -4.64, "lower_mark_eV": -8.4, "upper_mark_eV": -0.8}}, "states_at_the_fermi_level_per_eV_per_atom": 0.28, "mean_states_per_eV_per_atom_in_ranges_from_the_fermi_level": {"−1.5 to 0 eV": 0.34, "−0.3 to 0 eV": 0.29, "0 to 0.3 eV": 0.28, "0 to 1.5 eV": 0.25}, "shares_at_the_fermi_level_percent": {"Si 3p": 34, "Cu 3d": 18, "Au 5d": 8, "the rest": 40}, "states_at_the_fermi_level_per_eV_per_atom_of_its_element": {"Cu 3d": 0.1, "Au 5d": 0.091, "Si 3p": 0.38}}, "ground_state": {"method": "r²SCAN", "program": "our DFT code", "energy_above_hull_meV_per_atom": 98, "magnetic_order": "none"}, "notes_on_the_results": {"notes": ["Within 1.5 eV of the Fermi level the density of states, per eV and atom and averaged over about 0.1 eV, is highest (0.40) at −0.85 eV. Within 1.5 eV of the Fermi level it is lowest (0.23) at +1.05 eV.", "The rest of the states lies in shells that aren't named, such as most elements' outer s, or in no orbital, as between the atoms. At the Fermi level it is so large that the named shells are a poor description. Most metals' empty p shells aren't projected on, so their neighbours' counts and shares take in part of that weight."]}, "run_times": {"this_property": ["Our DFT code, r²SCAN single point with density of states (4 atoms, 864 k-points, 5,152-point k-mesh for the density of states): 41 s on 4 vCPUs (AMD EPYC)."]}}